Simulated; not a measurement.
{"formula": "Rb4CdU3O12", "space_group": "Im-3m", "property": "electric field gradients and quadrupole couplings", "method": {"name": "r²SCAN", "program": "dft", "known_error": "In our tests on 74 crystals, 83 quadrupole couplings of various elements lay typically 10% from the measured ones, and within 25% four times in five, though small ones can be far off."}, "notes": ["The gradients are for atoms at rest. Vzz is the tensor's principal value of largest size. A coupling is the size of eQVzz/h, for the isotope's tabulated quadrupole moment Q (Stone, IAEA, INDC(NDS)-0833, 2021). A site's number counts its element's sites in the structure's order. The gradients are calculated with harder PAW data than usual, which can change the gradients at elements other than U by about a tenth.", "Spin–orbit coupling is left out, which can move the gradients at and beside U. In our tests it moved some heavy elements' by next to nothing, and Bi's in Bi₂Se₃ by over half.", "The remaining notes are on the crystal's structure and ground state.", "Where empty 5f levels set the gap, that in r²SCAN can be far narrower than a hybrid functional's, and we haven't tested it against measurement.", "With spin–orbit coupling a gap in r²SCAN is usually too narrow, so it needn't be nearer the real one than the gap without."], "values": {"sites": {"Rb": {"Vzz_1e21_V_per_m2": 0.7, "asymmetry": 0.0, "isotope": "87Rb", "quadrupole_coupling_size_MHz": 2.25, "highest_NQR_line_MHz": 1.13}, "Cd": {"Vzz_1e21_V_per_m2": 0.0}, "U": {"Vzz_1e21_V_per_m2": 30.0, "asymmetry": 0.0, "Vzz_axis": "along ⟨100⟩ (towards a neighbouring O)"}, "O1": {"Vzz_1e21_V_per_m2": 2.58, "asymmetry": 0.0, "isotope": "17O", "quadrupole_coupling_size_MHz": 1.6, "highest_NQR_line_MHz": 0.48}, "O2": {"Vzz_1e21_V_per_m2": 3.99, "asymmetry": 0.0, "isotope": "17O", "quadrupole_coupling_size_MHz": 2.47, "highest_NQR_line_MHz": 0.741}}}, "structure": {"cell": {"a": 8.643}, "sites": [["Rb", "8c", 0.25, 0.25, 0.25], ["Cd", "2a", 0, 0, 0], ["U", "6b", 0, 0.5, 0.5], ["O", "12d", 0.25, 0, 0.5], ["O", "12e", 0.2736, 0, 0]], "relaxed_in": "r²SCAN", "starting_structure": "a calculated one from the Alexandria database"}, "ground_state": {"method": "r²SCAN", "program": "dft", "energy_above_hull_meV_per_atom": 0, "magnetic_order": "none"}, "notes_on_the_results": {"notes": ["Among the atoms of U, Vzz lies along 3 different directions."]}, "run_times": {"this_property": ["r²SCAN single point with electric field gradients (20 atoms, 5×5×5 k-mesh, 800 eV cutoff): 1.8 min on 4 vCPUs (Intel Xeon)."]}}